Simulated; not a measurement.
{"formula": "BaSrPbMn2Al9O20", "space_group": "P1", "property": "relaxed structure and formation energy", "method": {"name": "r²SCAN+U (U = 1.7 eV on Mn)", "program": "dft", "known_error": "On oxides and halides with a U in our tests, it missed measured formation enthalpies by 0.03 eV per atom and volumes by 1% on average. Its competing phases and elements may have used any of our builds. Put on one zero, their energies agreed within 0.13 meV per atom in nine of ten, but about one magnetic run in fifty ended in another state."}, "notes": ["A learned potential took the relaxation's first steps, and DFT finished it. No distortion of lower symmetry was looked for, except any that an order of spins or orbitals brings, so the crystal may be unstable against one.", "The values with spin–orbit coupling rest on a further run, with no atom moved and the spins started along c. All the others leave it out.", "The hull is built from a list of measured and predicted phases of these elements, in the same method. Most of those were relaxed by a learned potential and then loosely by DFT, which in a few left the potential's cell as it was.", "The energies of the metals with a U, and of O₂, F₂ and Cl₂, each have a shift that is fitted to measured formation enthalpies.", "A label such as Mn1 counts that element's sites, in the structure's order.", "Our list of phases has no other structure of this formula, so none was compared.", "The relaxed crystal is itself among the listed phases, one from the Materials Project.", "Its gap is called direct or indirect in the zone of the magnetic cell, which is twice as large as the crystal's primitive cell and folds its bands.", "In our tests on oxides, the gap in r²SCAN with a U missed measured ones by 0.5 eV on average, and was about as often too wide as too narrow.", "r²SCAN+U can choose the wrong magnetic order, or give one to a crystal that really has none."], "caution": "Some of these results are doubtful; see the notes after them.", "structure": {"cell": {"a": 4.97, "b": 9.568, "c": 9.683, "alpha": 99.96, "beta": 104.42, "gamma": 104.9}, "sites": [["Ba", "1a", -0.0006, -0.0007, 0.0002], ["Sr", "1a", 0.0079, 0.2889, 0.7291], ["Pb", "1a", 0.9528, 0.7255, 0.2776], ["Mn", "1a", 0.1377, 0.6416, 0.6344], ["Mn", "1a", 0.4896, 0.5023, 0.4957], ["Al", "1a", 0.2467, 0.1566, 0.4288], ["Al", "1a", 0.3224, 0.4268, 0.156], ["Al", "1a", 0.3565, 0.7177, 0.017], ["Al", "1a", 0.375, 0.0196, 0.714], ["Al", "1a", 0.6172, 0.9966, 0.2889], ["Al", "1a", 0.6561, 0.2892, 0.9919], ["Al", "1a", 0.6882, 0.5778, 0.8515], ["Al", "1a", 0.744, 0.8596, 0.5744], ["Al", "1a", 0.8521, 0.3668, 0.362], ["O", "1a", 0.0231, 0.3032, 0.009], ["O", "1a", 0.0922, 0.8425, 0.6616], ["O", "1a", 0.1609, 0.4404, 0.5622], ["O", "1a", 0.1924, 0.4472, 0.3107], ["O", "1a", 0.2593, 0.1308, 0.6033], ["O", "1a", 0.2843, 0.0174, 0.2992], ["O", "1a", 0.4178, 0.6666, 0.8463], ["O", "1a", 0.4391, 0.1057, 0.8982], ["O", "1a", 0.448, 0.6966, 0.5488], ["O", "1a", 0.465, 0.6033, 0.1283], ["O", "1a", 0.5507, 0.3143, 0.4514], ["O", "1a", 0.5576, 0.4001, 0.876], ["O", "1a", 0.5693, 0.9019, 0.1095], ["O", "1a", 0.5974, 0.3347, 0.1674], ["O", "1a", 0.7108, 0.0049, 0.6985], ["O", "1a", 0.7371, 0.884, 0.3997], ["O", "1a", 0.7874, 0.5528, 0.6852], ["O", "1a", 0.7904, 0.5584, 0.4143], ["O", "1a", 0.8967, 0.1748, 0.3444], ["O", "1a", 0.9915, 0.7048, 0.99]], "relaxed_in": "r²SCAN+U (U = 1.7 eV on Mn)", "before_relaxation": {"source": "a calculated one from the Materials Project", "space_group": "P1", "cell": {"a": 4.965, "b": 9.563, "c": 9.683, "alpha": 99.98, "beta": 104.48, "gamma": 104.84}, "sites": [["Ba", "1a", 0, 0, 0], ["Sr", "1a", 0.0052, 0.289, 0.7287], ["Pb", "1a", 0.9581, 0.7259, 0.2777], ["Mn", "1a", 0.1379, 0.6415, 0.6346], ["Mn", "1a", 0.4896, 0.5022, 0.4952], ["Al", "1a", 0.2465, 0.1566, 0.4294], ["Al", "1a", 0.3242, 0.4277, 0.1565], ["Al", "1a", 0.3569, 0.7177, 0.0171], ["Al", "1a", 0.3762, 0.0191, 0.714], ["Al", "1a", 0.6173, 0.9966, 0.2892], ["Al", "1a", 0.6568, 0.2897, 0.992], ["Al", "1a", 0.6875, 0.5777, 0.8511], ["Al", "1a", 0.7447, 0.8586, 0.5738], ["Al", "1a", 0.8519, 0.3667, 0.3621], ["O", "1a", 0.0245, 0.3051, 0.009], ["O", "1a", 0.0936, 0.8418, 0.6618], ["O", "1a", 0.1603, 0.4409, 0.562], ["O", "1a", 0.1914, 0.4472, 0.3105], ["O", "1a", 0.2604, 0.1308, 0.6038], ["O", "1a", 0.2841, 0.017, 0.3002], ["O", "1a", 0.4178, 0.6673, 0.8463], ["O", "1a", 0.4437, 0.1057, 0.8983], ["O", "1a", 0.4471, 0.6968, 0.5482], ["O", "1a", 0.467, 0.6039, 0.1287], ["O", "1a", 0.5504, 0.3142, 0.4514], ["O", "1a", 0.5564, 0.4001, 0.8757], ["O", "1a", 0.5665, 0.9023, 0.1095], ["O", "1a", 0.5976, 0.3344, 0.1674], ["O", "1a", 0.7118, 0.0043, 0.6978], ["O", "1a", 0.7388, 0.8841, 0.3996], ["O", "1a", 0.7873, 0.5531, 0.685], ["O", "1a", 0.7878, 0.558, 0.4135], ["O", "1a", 0.8963, 0.1749, 0.3449], ["O", "1a", 0.991, 0.7036, 0.9905]]}}, "values": {"formation_energy_eV_per_atom": -3.059, "energy_above_hull_meV_per_atom": 3, "band_gap_eV": 1.67, "gap_is_direct": false, "least_direct_gap_eV": 1.68, "density_g_per_cm3": 4.4, "volume_Å3_per_atom": 12.26, "magnetic_order": "antiferromagnetic", "kind_of_order_is_decided_in_this_method": true, "net_moment_μB_per_formula_unit": 0.0, "formation_energy_with_spin_orbit_eV_per_atom": -3.05, "band_gap_with_spin_orbit_eV": 1.67, "dimensions_of_bonding": 3, "is_polar": true, "nearest_neighbours_Å": {"Al–O": 1.74, "Mn–O": 1.86, "Pb–O": 2.36, "Sr–O": 2.48, "Ba–O": 2.65}, "neighbours": {"Ba": "8 O at 2.65 to 3.20 Å [3 more O at 3.49 to 3.56 Å]", "Sr": "8 O (5 at 2.48 to 2.67 and 3 at 3.05 to 3.23 Å) [3 more O at 3.40 to 3.48 Å]", "Pb": "5 O (3 at 2.36 to 2.39 and 2 at 2.80 to 2.82 Å) [3 more O at 3.19 to 3.23 Å]", "Mn1": "6 O at 1.93 to 2.24 Å [MnO₆ octahedron, uneven bonds, angles 78 to 99°]", "Mn2": "6 O at 1.86 to 1.94 Å [MnO₆ octahedron, angles 82 to 98°]", "Al1, Al2, Al3, Al4, Al5, Al6, Al7 and Al8": "4 O at 1.74 to 1.80 Å [AlO₄ tetrahedron, angles 103 to 119°]", "Al9": "6 O at 1.89 to 2.03 Å [AlO₆ octahedron, angles 79 to 98°]", "O1 and O15": "2 Al at 1.74 to 1.76 Å (124° apart), 1 Sr at 2.66 to 2.67 Å and 1 Ba at 2.87 to 2.93 Å", "O2 and O7": "2 Al at 1.76 to 1.80 Å and 1 Mn at 1.97 to 2.11 Å", "O3": "2 Mn at 1.90 and 1.97 Å, 1 Al at 2.03 Å and 1 Sr at 2.48 Å", "O4": "2 Al at 1.77 and 1.89 Å and 1 Mn at 1.90 Å", "O5": "2 Al at 1.74 Å (139° apart) and 1 Sr at 2.54 Å", "O6 and O20": "2 Al at 1.74 to 1.75 Å (125 to 127° apart), 1 Pb at 2.80 to 2.82 Å and 1 Ba at 2.79 to 2.84 Å", "O8 and O13": "2 Al at 1.74 to 1.75 Å (127 to 128° apart) and 2 Ba (1 at 2.65 to 2.66 and 1 at 3.19 to 3.20 Å)", "O9": "1 Al at 1.78 Å and 2 Mn at 1.92 and 1.93 Å", "O10 and O16": "2 Al at 1.74 to 1.75 Å (137 to 139° apart) and 1 Pb at 2.36 to 2.39 Å", "O11": "2 Al at 1.78 and 1.91 Å, 1 Mn at 1.89 Å and 1 Sr at 3.15 Å", "O12": "2 Al at 1.74 Å (140° apart) and 2 Sr at 2.58 and 3.23 Å", "O14 and O19": "3 Al at 1.79 to 1.91 Å", "O17": "1 Al at 1.79 Å, 2 Mn at 1.94 and 1.95 Å and 1 Sr at 3.05 Å", "O18": "2 Mn at 1.86 and 2.24 Å, 1 Al at 1.94 Å and 1 Pb at 2.36 Å"}, "shortest_distances_of_other_pairs_Å": {"Mn–Mn": 2.9, "Mn–Al": 2.9, "Al–Al": 2.95, "Pb–Al": 3.35, "Sr–Al": 3.43, "Sr–Mn": 3.59, "Ba–Al": 3.59, "Pb–Mn": 3.63}, "lowest_mixture_of_other_formulas": [{"formula": "Ba7Al64O103", "space_group": "P-62m", "share_of_atoms": 0.472, "formation_energy_eV_per_atom": -3.412, "structure_is_from": "the Materials Project"}, {"formula": "Sr4Al14O25", "space_group": "Pmma", "share_of_atoms": 0.152, "formation_energy_eV_per_atom": -3.417, "structure_is_from": "the Materials Project"}, {"formula": "BaSrAl4O8", "space_group": "Imm2", "share_of_atoms": 0.146, "formation_energy_eV_per_atom": -3.423, "structure_is_from": "OQMD"}, {"formula": "PbMnO3", "space_group": "R-3", "share_of_atoms": 0.122, "formation_energy_eV_per_atom": -1.699, "structure_is_from": "Alexandria"}, {"formula": "SrMn7O12", "space_group": "Im-3", "share_of_atoms": 0.098, "formation_energy_eV_per_atom": -2.163, "structure_is_from": "the Materials Project"}, {"formula": "PbO", "space_group": "P4/nmm", "share_of_atoms": 0.01, "formation_energy_eV_per_atom": -1.322, "structure_is_from": "the Materials Project"}], "energy_above_that_mixture_meV_per_atom": 3}, "notes_on_the_results": {"notes": ["Through its 8 O, Ba shares edges with 2 Ba, 1 Sr, 1 Pb and 4 Al, and corners with 8 Al. Through its 8 O, Sr shares edges with 1 Ba, 2 Mn and 3 Al, and corners with 2 Sr, 1 Mn and 8 Al. Through its 5 O, Pb shares an edge with 1 Ba, and corners with 2 Mn and 9 Al. Through its 6 O, Mn1 shares edges with 1 Sr, 2 Mn and 1 Al, and corners with 1 Pb and 6 Al. Through its 6 O, Mn2 shares edges with 1 Sr, 2 Mn and 2 Al, and corners with 1 Sr, 1 Pb and 4 Al. Through its 4 to 6 O, each Al shares edges with 0 to 1 Ba, 0 to 1 Sr and 0 to 3 Mn, and corners with 0 to 1 Ba, 0 to 2 Sr, 0 to 2 Pb, 0 to 3 Mn and 3 to 6 Al (Al–O–Al 110 to 140°).", "The formation energy is relative to bcc Ba, fcc Sr (ferromagnetic in r²SCAN, unlike the real metal; the moments lower that metal by about 8 meV per Sr atom), fcc Pb, Mn's fitted energy, fcc Al and O₂'s fitted energy.", "Occupations of the d shells' natural orbitals, out of 1 for each spin, with U = 1.7 eV on Mn: Mn1, majority 1.00 × 3, 0.99, 0.44 and minority 0.24, 0.16, 0.08, 0.06, 0.05; Mn2, majority 1.00, 0.99 × 2, 0.49, 0.48 and minority 0.34, 0.32, 0.13, 0.12, 0.11.", "The electrons with a U may settle in several states, and this is the lowest that a search found in this cell."]}, "run_times": {"relaxation_and_ground_state": ["The learned potential PET-OMat, first guess at the structure, which DFT may not use (34 atoms): 24 s on 4 vCPUs (AMD EPYC).", "r²SCAN+U single point, 21 runs (spin-polarised): from 23 s (34 atoms, 16 k-points, light settings) to 3.3 min (68 atoms, 8 k-points, light settings) on 4 vCPUs, summing to 21 min.", "r²SCAN+U single point, 4 runs (spin-polarised): from 18 s (68 atoms, 8 k-points, light settings) to 2.2 min (68 atoms, 60 k-points) on 16 vCPUs, summing to 5.2 min.", "r²SCAN+U single point (68 atoms, 8 k-points, spin-polarised, light settings): 5 s on one H100 GPU.", "r²SCAN+U search for the lowest filling of the orbitals, 2 runs (spin-polarised, light settings): 48 s (34 atoms, 8 k-points) and 82 s (68 atoms, 4 k-points) on 4 vCPUs.", "r²SCAN+U relaxation (34 atoms, 24 k-points, spin-polarised, 7 steps): 1.9 min on 4 vCPUs (AMD EPYC 9R45).", "r²SCAN+U relaxation (68 atoms, 12 k-points, spin-polarised, 5 steps): 44 s on 16 vCPUs (AMD EPYC).", "r²SCAN+U single point with band energies, 2 runs (68 atoms, 60 k-points, spin-polarised): 2.5 min (bands at 69 k-points) and 3.2 min (bands at 30 k-points) on 16 vCPUs (AMD EPYC).", "r²SCAN+U single point with band energies (68 atoms, 8 k-points, bands at 12 k-points, spin-polarised): 5 s on one H100 GPU.", "r²SCAN+U+SOC single point with band energies (68 atoms, 8 k-points, bands at 12 k-points): 4.8 min on 16 vCPUs (AMD EPYC).", "Together these used 6.1 vCPU-hours and 10 s of an H100."]}}